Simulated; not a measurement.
{"formula": "Y2RuGa3", "space_group": "P6_3/mmc", "property": "relaxed structure and formation energy", "method": {"name": "r²SCAN", "program": "dft", "known_error": "On alloys and other crystals with few anions or none in our tests, it missed measured formation enthalpies by 0.05 eV per atom and volumes by 1.5% on average. Its competing phases and elements may have used any of our builds. Put on one zero, their energies agreed within 0.13 meV per atom in nine of ten, but about one magnetic run in fifty ended in another state."}, "notes": ["A learned potential took the relaxation's first steps, and DFT finished it. No distortion of lower symmetry was looked for, except any that an order of spins or orbitals brings, so the crystal may be unstable against one.", "The hull is built from a list of measured and predicted phases of these elements, in the same method. Most of those were relaxed by a learned potential and then loosely by DFT, which in a few left the potential's cell as it was.", "In our tests the cohesive energies of 22 transition metals missed by 0.4 eV per atom on average, and a compound carries its elements' errors in proportion.", "The states at the Fermi level are averaged over about 0.1 eV.", "The formation energy is relative to hcp Y (ferromagnetic in r²SCAN, unlike the real metal; the moments lower that metal by about 40 meV per Y atom), hcp Ru and α-Ga.", "Our list of phases has no other structure of this formula, so none was compared."], "values": {"formation_energy_eV_per_atom": -0.711, "energy_above_hull_meV_per_atom": 0, "cohesive_energy_eV_per_atom": 4.55, "band_gap_eV": 0.0, "states_at_fermi_level_per_eV_per_atom": 0.37, "unenhanced_sommerfeld_coefficient_mJ_per_K2_per_mol_of_atoms": 0.87, "density_g_per_cm3": 7.28, "volume_Å3_per_atom": 18.55, "magnetic_order": "none", "dimensions_of_bonding": 3, "is_polar": false, "nearest_neighbours_Å": {"Ru–Ga": 2.66, "Y–Ga": 3.07}, "neighbours": {"Y": "9 Ga (3 at 3.07 and 6 at 3.22 Å), 3 Ru at 3.18 Å and 4 Y (3 at 3.27 and 1 at 3.42 Å)", "Ru": "6 Ga at 2.66 Å and 6 Y at 3.18 Å [icosahedron]", "Ga": "2 Ru at 2.66 Å, 4 Ga (2 at 2.68 and 2 at 2.77 Å) and 6 Y (2 at 3.07 and 4 at 3.22 Å) [icosahedron]"}, "lowest_mixture_of_other_formulas": [{"formula": "YGa2", "space_group": "P6/mmm", "share_of_atoms": 0.5, "formation_energy_eV_per_atom": -0.773, "structure_is_from": "the Materials Project"}, {"formula": "YRuGa", "space_group": "Pnma", "share_of_atoms": 0.5, "formation_energy_eV_per_atom": -0.606, "structure_is_from": "OQMD"}], "energy_above_that_mixture_meV_per_atom": -21}, "structure": {"cell": {"a": 5.446, "c": 8.665}, "sites": [["Y", "4f", "1/3", "2/3", 0.0524], ["Ru", "2a", 0, 0, 0], ["Ga", "6h", 0.8361, 0.6722, 0.25]], "relaxed_in": "r²SCAN", "before_relaxation": {"source": "a calculated one from the Alexandria database", "space_group": "P6_3/mmc", "cell": {"a": 5.483, "c": 8.729}, "sites": [["Y", "4f", "1/3", "2/3", 0.0531], ["Ru", "2a", 0, 0, 0], ["Ga", "6h", 0.8358, 0.6716, 0.25]]}}, "notes_on_the_results": {"notes": ["The relaxed crystal is itself among the listed phases, one from Alexandria.", "No lower state came from starting with parallel or opposed spins."]}, "run_times": {"relaxation_and_ground_state": ["The learned potential PET-MAD, first guess at the structure, which DFT may not use (12 atoms): 13 s on 4 vCPUs (AMD EPYC).", "r²SCAN single point, 10 runs (12 atoms): from 9 s (196 k-points, light settings) to 24 s (196 k-points, spin-polarised, light settings) on 4 vCPUs (AMD EPYC), summing to 2.8 min.", "r²SCAN single point, 2 runs (24 atoms, 96 k-points, spin-polarised, light settings): 24 to 36 s each on 16 vCPUs (AMD EPYC).", "r²SCAN relaxation (12 atoms, 245 k-points, 5 steps): 7 s on 16 vCPUs (AMD EPYC).", "r²SCAN single point with band energies (12 atoms, 245 k-points, bands at 95 k-points): 8 s on 16 vCPUs (AMD EPYC).", "Together these used 32 vCPU-minutes."]}}